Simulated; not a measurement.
{"formula": "ZnInGaSeS3", "space_group": "P1", "property": "elastic stiffness", "method": {"name": "r²SCAN, from the stresses under strains of about 1% with the atoms relaxed, at 0 K", "program": "dft", "known_error": "In our tests of r²SCAN on semiconductors and insulators without moments, the bulk modulus was typically 6% from the measured one (167 crystals), and the shear modulus 4%, mostly too high (57)."}, "notes": ["The constants are the independent ones, in Voigt's notation, with x along a and y in the plane of a and b.", "The first three moduli are a polycrystal's, as Hill's means of Reuss's and Voigt's bounds, and they give the sound speeds and the Debye temperature. The hydrostatic bulk modulus is a single crystal's, in the limit of zero pressure. The minimum conductivity is Cahill's estimate of what vibrations alone would carry in the same solid fully disordered, at high temperature, and isn't the crystal's.", "An elastically stable crystal can still have unstable vibrations.", "The remaining notes are on the crystal's structure and ground state.", "The gap in r²SCAN is typically 20 to 30% too narrow, by our tests."], "values": {"bulk_modulus_GPa": 43.0, "shear_modulus_GPa": 24.0, "young_modulus_GPa": 60.6, "poisson_ratio": 0.27, "elastically_stable": true, "elastic_constants_GPa": {"C11": 60.7, "C12": 29.6, "C13": 35.9, "C22": 61.4, "C23": 36.1, "C33": 64.3, "C44": 36.0, "C55": 35.5, "C66": 32.0, "C14": -0.1, "C15": -2.9, "C16": 1.4, "C24": -3.2, "C25": 0.0, "C26": 0.5, "C34": -2.7, "C35": -2.5, "C36": -0.2, "C45": -0.7, "C46": 0.3, "C56": 0.3}, "density_g_per_cm3": 4.27, "hydrostatic_bulk_modulus_GPa": 42.8, "bulk_modulus_bounds_GPa": [42.8, 43.3], "shear_modulus_bounds_GPa": [21.6, 26.4], "universal_anisotropy_index": 1.1, "bulk_over_shear_modulus": 1.8, "young_moduli_along_x_y_z_GPa": [38.2, 38.7, 35.6], "linear_compressibilities_along_x_y_z_per_TPa": [8.87, 8.64, 5.84], "longitudinal_sound_speed_km_per_s": 4.19, "transverse_sound_speed_km_per_s": 2.37, "mean_sound_speed_km_per_s": 2.63, "debye_temperature_K": 273, "minimum_lattice_thermal_conductivity_W_per_m_K": 0.6}, "structure": {"cell": {"a": 5.581, "b": 5.582, "c": 6.551, "alpha": 114.32, "beta": 114.32, "gamma": 90.82}, "sites": [["Zn", "1a", 0, 0, 0], ["In", "1a", 0.4949, 0.5093, 0.0043], ["Ga", "1a", 0.2546, 0.7648, 0.5099], ["Se", "1a", 0.8902, 0.3761, 0.2872], ["S", "1a", 0.1104, 0.1101, 0.7368], ["S", "1a", 0.367, 0.8976, 0.2684], ["S", "1a", 0.6203, 0.6408, 0.7368]], "relaxed_in": "r²SCAN", "starting_structure": "a calculated one from the Open Quantum Materials Database"}, "ground_state": {"method": "r²SCAN", "program": "dft", "energy_above_hull_meV_per_atom": 12, "magnetic_order": "none"}, "run_times": {"this_property": ["r²SCAN relaxation in a fixed cell for the elastic constants, 13 runs (7 atoms, 150 k-points): from 15 s (3 steps) to 25 s (5 steps) on 16 vCPUs (AMD EPYC), summing to 4.5 min."]}}